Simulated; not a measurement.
{"formula": "CuTe", "space_group": "Pmmn", "property": "Raman spectrum", "method": {"name": "harmonic modes at Γ, from force constants by displacements in r²SCAN+rVV10", "program": "The DFT code, with our own scripts for the modes and their symmetries", "known_error": "In our tests on 8 metals, half of 23 measured Raman lines were met within 2.1%, but three were 13 to 15% off."}, "notes": ["Only a few kinds of bond are examined in naming a mode's motion, so it may also stretch others.", "The lines' areas aren't calculated.", "The k-points can move a metal's low modes far: in our tests a denser mesh raised one by half in one metal, and made a large imaginary one real in another.", "Wavevectors q are in the reciprocal axes of the conventional cell.", "The values leave out spin–orbit coupling."], "caution": "Some of these results are doubtful; see the notes after them.", "values": {"lines_allowed_by_symmetry": 6, "strongest_line_cm-1": null, "strongest_line_percent_of_area": null, "strongest_line_efficiency_1e-9_per_cm_per_sr": null, "total_efficiency_1e-9_per_cm_per_sr": null, "lines": [{"frequency_cm-1": 73, "symmetry": "B2g", "kinetic_energy_and_motion": "Te 99%"}, {"frequency_cm-1": 84, "symmetry": "B3g", "kinetic_energy_and_motion": "Te 89%"}, {"frequency_cm-1": 127, "symmetry": "B2g", "kinetic_energy_and_motion": "Cu 99%"}, {"frequency_cm-1": 131, "symmetry": "Ag", "kinetic_energy_and_motion": "Cu 56%, Te 44%; stretches Cu–Te"}, {"frequency_cm-1": 144, "symmetry": "Ag", "kinetic_energy_and_motion": "Te 56%, Cu 44%"}, {"frequency_cm-1": 209, "symmetry": "B3g", "kinetic_energy_and_motion": "Cu 89%; stretches Cu–Te"}], "optical_modes_by_where_symmetry_allows_them": {"Raman": "2Ag + 2B2g + 2B3g", "infrared": "B1u + B2u + B3u"}}, "structure": {"origin_choice": 2, "cell": {"a": 3.239, "b": 3.97, "c": 7.064}, "sites": [["Cu", "2a", 0.25, 0.25, 0.0349], ["Te", "2b", 0.25, 0.75, 0.2694]], "relaxed_in": "r²SCAN+rVV10", "starting_structure": "a measured one from the Crystallography Open Database"}, "ground_state": {"method": "r²SCAN+rVV10", "program": "dft", "energy_above_hull_meV_per_atom": 0, "magnetic_order": "none"}, "notes_on_the_results": {"notes": ["In r²SCAN+rVV10 the crystal has no gap, so any laser would be in resonance.", "Its harmonic spectrum, by frozen waves, has a mode of 11i cm⁻¹ at q = (1/4, 0, 1/2), so the crystal may distort at 0 K, and all of this is for the undistorted structure."]}, "run_times": {"this_property": ["r²SCAN+rVV10 finite-difference Γ-point phonons with their ground state (4 atoms, 2,240 k-points): 95 s on 16 vCPUs (AMD EPYC)."]}}